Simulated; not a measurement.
{"formula": "CoSiO3", "space_group": "Pbca", "property": "a calculation that gave no result", "of": {"calculation": "the phonons' Boltzmann equation", "settings": {"functional": "r2SCAN+U", "temperature": 300, "grain": 100}}, "method": {"name": "the phonons' Boltzmann equation, for the crystal as relaxed in r²SCAN+U (U = 2.3 eV on Co)", "program": "dft"}, "notes": ["The remaining notes are on the crystal's structure and ground state.", "The measured crystal that matches it was made under high pressure, and may be only metastable at normal pressure.", "In our tests on oxides, the gap in r²SCAN with a U missed measured ones by 0.5 eV on average, and was about as often too wide as too narrow.", "r²SCAN+U can choose the wrong magnetic order, or give one to a crystal that really has none."], "caution": "Some of these results are doubtful; see the notes after them.", "structure": {"cell": {"a": 5.207, "b": 18.344, "c": 8.915}, "sites": [["Co", "8c", 0.13, 0.1238, 0.1546], ["Co", "8c", 0.1393, 0.1233, 0.5122], ["Si", "8c", 0.0513, 0.728, 0.6596], ["Si", "8c", 0.2063, 0.0273, 0.8357], ["O", "8c", 0.0368, 0.684, 0.1619], ["O", "8c", 0.0555, 0.6909, 0.4971], ["O", "8c", 0.0955, 0.5525, 0.6981], ["O", "8c", 0.1758, 0.1965, 0.7304], ["O", "8c", 0.1902, 0.5679, 0.9827], ["O", "8c", 0.2071, 0.5613, 0.3401]], "relaxed_in": "r²SCAN+U (U = 2.3 eV on Co)", "starting_structure": "a measured one from the Crystallography Open Database"}, "ground_state": {"method": "r²SCAN+U", "program": "dft", "energy_above_hull_meV_per_atom": 6, "magnetic_order": "antiferromagnetic"}, "notes_on_the_results": {"notes": ["Those differ slightly, which adds to the error of any difference between the runs, and can by itself fail a check.", "The conductivity isn't settled, since the calculation of too many of the displaced supercells failed."]}, "run_times": {"this_calculation": ["Drawing of randomly displaced supercells: 16 s on 4 vCPUs (AMD EPYC).", "r²SCAN+U single point, with its SCF unconverged, 4 runs (400 atoms, 1 k-point, spin-polarised): 2.8 to 3.6 h each on 16 vCPUs (Intel Xeon), summing to 13 h.", "r²SCAN+U single point, with its SCF unconverged, 4 runs (320 atoms, 2 k-points, spin-polarised): 44 min to 2.0 h each on 32 vCPUs (Intel Xeon), summing to 5.1 h.", "r²SCAN+U single point, 4 runs (400 atoms, 1 k-point, spin-polarised): 84 min to 2.2 h each on 32 vCPUs (Intel Xeon), summing to 7.6 h.", "r²SCAN+U single point, 32 runs (spin-polarised): from 5.2 min (320 atoms, 1 k-point) to 61 min (400 atoms, 2 k-points) on 16 vCPUs, summing to 10 h.", "r²SCAN+U single point, 2 runs (2 k-points, spin-polarised): 7.0 min (320 atoms) and 42 min (400 atoms) on 32 vCPUs.", "r²SCAN+U single point, out of memory, 2 runs (320 atoms, 2 k-points, spin-polarised): 21 to 26 s each on 32 vCPUs (Intel Xeon).", "Together these used 813 vCPU-hours."]}}